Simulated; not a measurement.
{"what": "Decomposition of CF2C(OH)CHC(CF3)OH in the gas", "formula": "C5H3O2F5", "about": "The first step by which one uncharged molecule falls into two, in the gas, which competes with atomic layer deposition. Routes of several steps, chains of radicals, reactions between molecules and those on surfaces weren't searched, and any of them can be far faster. The molecule is a precursor, a co-reactant or a possible by-product of a cycle that deposits a conductor, and may never have been made. Formulas show which atoms are joined, and no multiple bonds.", "method": {"program": "The DFT code, in Gaussian basis sets, with all electrons and scalar relativity (X2C), but for the values that are marked as in plane waves.", "search": "The learned potential OrbMol-v2 searched each species' shapes, conformers and spins. It also ranked the breaking of every bond outside a ring, and the usual eliminations, in which an atom or group moves through a ring of up to six to another that then leaves. It sought the saddles of up to six with low products. DFT followed the loss of each ligand from a metal, and what the potential found likeliest of the rest. Retro-ene steps, those that break two bonds of a ring, and most within one alkyl group weren't searched.", "structures": "The lowest few forms of each low spin, and the saddles, were relaxed in PBE0-D3(BJ), which also gave the harmonic vibrations. That used x2c-TZVPPall on C and H, and the energies' basis on other atoms.", "energies": "Single points on those structures, each with a search for lower electronic states, in x2c-TZVPPall (quadruple zeta from K on) with added diffuse functions, and with no counterpoise correction. Open shells are unrestricted, and so is a singlet where that lowers it. Each species has the spin that is lowest in ωB97M-V, which is the main method, and a saddle has the molecule's. ωB97M(2) is a double hybrid, which can fail badly for a partly filled d shell.", "CCSD(T)": "On restricted Hartree–Fock orbitals, in x2c-TZVPPall, plus MP2's change on going to x2c-QZVPPall with added diffuse functions. Hf to Hg instead have cc-pwCVTZ-PP and cc-pwCVQZ-PP, with core potentials. The valence is correlated, with any shells just under it. It isn't extrapolated to a complete basis.", "plane_waves": "Four functionals that are used on metals' surfaces are shown for comparison, and enter no rate. They are PAW single points on the same structures and spins, with 10 Å or more between periodic images, and cutoffs centred on 510 or 570 eV. RPBE has no dispersion, and optB88-vdW is close kin to rev-vdW-DF2, so their agreement shows little.", "thermal_terms": "An ideal gas of rigid rotors with unscaled harmonic vibrations, in one conformer. The entropy of modes under about 100 cm⁻¹ is damped by Grimme's formula. All the methods share these terms, and the spin–orbit shift.", "charges_and_bond_orders": "Intrinsic charges come from the DFT code's own form of intrinsic atomic orbitals, and bond orders are Wiberg–Mayer indices in similar orbitals.", "rates": "A channel with a saddle has transition-state theory's rate, with no tunnelling. One without is a rough ceiling, as no path was calculated: the equilibrium constant, times the rate at which its products would rejoin at every collision of hard spheres 5 Å across. That ceiling and kT/h cap every channel. A barrier to rejoining, a change of spin or the need to line up can make the real rate lower by powers of ten. Each is then slowed to 100 Pa of N2 by Lindemann and Hinshelwood's formula, with strong collisions and harmonic states. They're forward rates alone, and an error of 10 kJ/mol changes one 8-fold at 300 °C. The shared entropies' error can be tenfold too, and isn't in the spread."}, "check_against_measurements": "A check on 9 measured activation energies (of β-hydride elimination from alkyls of B, Al and Ga, and of the decay of SiH4, Si2H6 and GeH4) missed its marks, as only 5 gave a saddle in PBE0. With ωB97M-V added for such saddles, 9 of the same cases give one, and ωB97M-V is off by a mean of 10 kJ/mol (6.3%), and most on Si2H6, whose saddle lies under its products. Its changes between like molecules are 83% off, and too few are clear for a verdict. On 36 measured main-group bond enthalpies (nearly all to H, halogens or alkyls, and none of them to Ga or In), ωB97M-V is off by a mean of 10 kJ/mol (3.1%), and passes the marks that were set beforehand. Those had too few cases like this molecule's fastest channel to check it. Against 5 measured rates of silanes' and aluminium alkyls' eliminations at high pressure, the rates were off by a mean factor of 18.1 in ωB97M-V, 19.8 in PBE0-D3(BJ) and 86.0 in r²SCAN-D4. As free-energy barriers, in ωB97M-V, 8 differences between them of over 0.2 eV (0.68 on average) were 29% off, and 100% had the right sign. So ωB97M-V missed our pass mark (tenfold, with differences under 50% off and 85% right in sign). No transition metal's rate was checked, nor the slowing at low pressure.", "searched": {"starts_of_the_molecule": 40, "channels_ranked_by_the_learned_potential": 16, "saddles_sought": 3, "saddles_that_it_found": 3}, "doubts": ["A molecule with a ring or a multiple bond often falls apart fastest by a shift of hydrogen, a retro-ene step or its ring's opening, which the total lacks."], "channels": [{"reaction": "CF2C(OH)CHC(CF3)OH → CF2CCHC(CF3)O + H2O", "how": "H moves from O to O through a ring of 6 atoms, and the bond between that O and C breaks", "products_less_the_molecule": {"enthalpy_at_298_K_kJ_per_mol": {"ωB97M-V": 117.5, "PBE0-D3(BJ)": 133.9, "r²SCAN-D4": 126.0, "ωB97M(2)": 115.7, "CCSD(T)": 113.3}, "agreement": "They agree on its sign, and span 21 kJ/mol, or 18% of ωB97M-V's.", "the_same_in_plane_waves": {"rev-vdW-DF2": 117.9, "r²SCAN+rVV10": 129.9, "optB88-vdW": 112.1, "RPBE": 80.1}, "PBE0-D3(BJ)_entropy_at_298_K_and_1_bar_J_per_mol_K": 166}, "saddle": {"notes": "It's the lowest of 24 tries with the learned potential, refined in PBE0-D3(BJ). Only the potential's own saddle, which lies close by, was followed downhill to both sides.", "over_the_molecule": {"enthalpy_at_298_K_kJ_per_mol": {"ωB97M-V": 184.3, "PBE0-D3(BJ)": 185.2, "r²SCAN-D4": 165.0, "ωB97M(2)": 185.1, "CCSD(T)": 191.3}, "agreement": "They agree on its sign, and span 26 kJ/mol, or 14% of ωB97M-V's.", "the_same_in_plane_waves": {"rev-vdW-DF2": 153.0, "r²SCAN+rVV10": 166.2, "optB88-vdW": 151.0, "RPBE": 148.0}, "PBE0-D3(BJ)_entropy_at_298_K_and_1_bar_J_per_mol_K": 5}, "in_PBE0-D3(BJ)": {"imaginary_wavenumber_cm⁻¹": 416, "breaking": [{"bond": "O–H", "length_Å": 1.616, "PBE0_order": 0.16}, {"bond": "C–O", "length_Å": 1.871, "PBE0_order": 0.39}], "forming": [{"bond": "O–H", "length_Å": 1.012, "PBE0_order": 0.66}], "atoms_Å": "O 0.000 0.000 0.000; H -0.452 0.743 0.416; C -0.175 0.149 -1.857; C -0.117 -1.094 -2.405; H 0.611 -1.334 -3.168; C -0.900 -2.103 -1.802; O -1.480 -1.976 -0.717; H -0.662 -0.765 -0.029; C -1.003 -3.480 -2.478; F -2.269 -3.723 -2.815; F -0.601 -4.444 -1.652; F -0.261 -3.556 -3.587; C -0.385 1.426 -2.077; F -0.177 2.396 -1.210; F -0.834 1.898 -3.213"}}, "forward_rate_at_300_°C": {"log10_per_s_in_100_Pa_of_N2": {"ωB97M-V": -3.5, "PBE0-D3(BJ)": -3.6, "r²SCAN-D4": -1.7, "ωB97M(2)": -3.6, "CCSD(T)": -4.1}, "in_ωB97M-V": {"at_high_pressure": {"log10_per_s": -3.5, "Arrhenius_energy_kJ_per_mol": 188, "log10_of_the_prefactor_per_s": 13.6}, "log10_of_the_share_of_10_Pa_of_this_reactant_that_this_step_alone_would_split_at_equilibrium": 0.0}}}, {"reaction": "CF2C(OH)CHC(CF3)OH → CF3C(O)CHC(CF2)OH + H", "how": "a covalent bond breaks", "products_less_the_molecule": {"enthalpy_at_298_K_kJ_per_mol": {"ωB97M-V": 292.3, "PBE0-D3(BJ)": 274.4, "r²SCAN-D4": 262.0, "ωB97M(2)": 295.9}, "agreement": "They agree on its sign, and span 34 kJ/mol, or 12% of ωB97M-V's.", "the_same_in_plane_waves": {"rev-vdW-DF2": 272.6, "r²SCAN+rVV10": 261.9, "optB88-vdW": 269.0, "RPBE": 247.8}, "PBE0-D3(BJ)_entropy_at_298_K_and_1_bar_J_per_mol_K": 116}, "ceiling_on_the_forward_rate_at_300_°C": {"log10_per_s_in_100_Pa_of_N2": {"ωB97M-V": -9.9, "PBE0-D3(BJ)": -8.3, "r²SCAN-D4": -7.1, "ωB97M(2)": -10.2}, "in_ωB97M-V": {"at_high_pressure": {"log10_per_s": -9.9, "Arrhenius_energy_kJ_per_mol": 293, "log10_of_the_prefactor_per_s": 16.8}, "log10_of_the_share_of_10_Pa_of_this_reactant_that_this_step_alone_would_split_at_equilibrium": -8.2}}}, {"reaction": "CF2C(OH)CHC(CF3)OH → CF2C(O)CHC(CF3)OH + H", "how": "a covalent bond breaks", "products_less_the_molecule": {"enthalpy_at_298_K_kJ_per_mol": {"ωB97M-V": 297.1, "PBE0-D3(BJ)": 280.3, "r²SCAN-D4": 267.3, "ωB97M(2)": 299.4}, "agreement": "They agree on its sign, and span 32 kJ/mol, or 11% of ωB97M-V's.", "the_same_in_plane_waves": {"rev-vdW-DF2": 279.6, "r²SCAN+rVV10": 267.2, "optB88-vdW": 276.3, "RPBE": 254.7}, "PBE0-D3(BJ)_entropy_at_298_K_and_1_bar_J_per_mol_K": 113}, "ceiling_on_the_forward_rate_at_300_°C": {"log10_per_s_in_100_Pa_of_N2": {"ωB97M-V": -10.5, "PBE0-D3(BJ)": -9.0, "r²SCAN-D4": -7.8, "ωB97M(2)": -10.7}, "in_ωB97M-V": {"at_high_pressure": {"log10_per_s": -10.5, "Arrhenius_energy_kJ_per_mol": 297, "log10_of_the_prefactor_per_s": 16.6}, "log10_of_the_share_of_10_Pa_of_this_reactant_that_this_step_alone_would_split_at_equilibrium": -8.5}}}], "these_channels_together": {"conditions": "10 Pa of the vapour in 100 Pa of N2. In ωB97M-V at 300 °C the fastest is CF2C(OH)CHC(CF3)OH → CF2CCHC(CF3)O + H2O, which has the rate of its saddle. It's for single molecules, with no oligomer counted.", "fastest_of_them_at_300_°C": "the same in every method", "log10_of_the_forward_rate_per_s": {"100 °C": {"ωB97M-V": -12.7, "PBE0-D3(BJ)": -12.8, "r²SCAN-D4": -10.0, "ωB97M(2)": -12.8, "CCSD(T)": -13.6}, "200 °C": {"ωB97M-V": -7.1, "PBE0-D3(BJ)": -7.2, "r²SCAN-D4": -5.0, "ωB97M(2)": -7.2, "CCSD(T)": -7.9}, "300 °C": {"ωB97M-V": -3.5, "PBE0-D3(BJ)": -3.6, "r²SCAN-D4": -1.7, "ωB97M(2)": -3.6, "CCSD(T)": -4.1}, "400 °C": {"ωB97M-V": -1.0, "PBE0-D3(BJ)": -1.0, "r²SCAN-D4": 0.5, "ωB97M(2)": -1.0, "CCSD(T)": -1.5}}, "spread_across_methods_in_powers_of_ten": {"100 °C": 3.7, "200 °C": 2.9, "300 °C": 2.4, "400 °C": 2.0}, "°C_at_which_the_forward_rate_reaches_0.01_per_s": {"ωB97M-V": 355, "PBE0-D3(BJ)": 360, "r²SCAN-D4": 290, "ωB97M(2)": 360, "CCSD(T)": 380}, "°C_at_which_CF2C(OH)CHC(CF3)OH → CF2CCHC(CF3)O + H2O_alone_would_split_1%_of_10_Pa_of_its_reactant_at_equilibrium": {"ωB97M-V": 95, "PBE0-D3(BJ)": 145, "r²SCAN-D4": 120, "ωB97M(2)": 90, "CCSD(T)": 85}}, "species": [{"species": "CF2C(OH)CHC(CF3)OH", "spin_in_ωB97M-V": "singlet", "in_PBE0-D3(BJ)": {"bond_lengths_Å": {"O–H": [0.96, 0.97], "C–O": [1.34, 1.37], "C–C": [1.33, 1.34, 1.44, 1.51], "C–H": [1.08], "C–F": [1.31, 1.32, 1.33, 1.34]}, "dipole_moment_D": 3.64, "highest_filled_level_eV": -6.56, "orbital_gap_eV": 5.48, "zero_point_energy_kJ_per_mol": 225.6, "entropy_at_298_K_J_per_mol_K": 436, "atoms_Å": "O 0.000 0.000 0.000; H 0.077 0.875 0.387; C 0.300 0.036 -1.338; C 0.224 -1.215 -2.046; H 0.459 -1.198 -3.099; C -0.114 -2.388 -1.496; O -0.441 -2.641 -0.223; H -0.397 -1.814 0.275; C -0.167 -3.652 -2.315; F -1.392 -4.187 -2.292; F 0.677 -4.570 -1.834; F 0.155 -3.434 -3.592; C 0.641 1.183 -1.921; F 0.706 2.327 -1.257; F 0.947 1.335 -3.187"}}, {"species": "H", "spin_in_ωB97M-V": "doublet"}, {"species": "CF2C(O)CHC(CF3)OH", "spin_in_ωB97M-V": "doublet", "in_PBE0-D3(BJ)": {"bond_lengths_Å": {"C–O": [1.25, 1.31], "C–C": [1.35, 1.42, 1.44, 1.51], "C–H": [1.08], "O–H": [1.0], "C–F": [1.29, 1.3, 1.33]}, "atoms_Å": "O 0.000 0.000 0.000; C -0.788 0.630 -0.740; C -1.860 0.000 -1.472; H -2.524 0.567 -2.103; C -2.009 -1.338 -1.342; O -1.251 -2.106 -0.600; H -0.578 -1.489 -0.182; C -3.099 -2.107 -2.060; F -2.571 -3.034 -2.859; F -3.854 -1.300 -2.806; F -3.894 -2.724 -1.186; C -0.626 2.038 -0.874; F -1.387 2.787 -1.617; F 0.300 2.702 -0.265"}}, {"species": "CF3C(O)CHC(CF2)OH", "spin_in_ωB97M-V": "doublet", "in_PBE0-D3(BJ)": {"bond_lengths_Å": {"C–O": [1.24, 1.32], "C–C": [1.39, 1.41, 1.54], "C–H": [1.08], "O–H": [1.0], "C–F": [1.29, 1.3, 1.33, 1.34]}, "atoms_Å": "O 0.000 0.000 0.000; C 0.826 -0.627 0.673; C 0.658 -1.960 1.107; H 1.414 -2.456 1.693; C -0.515 -2.630 0.761; O -1.478 -2.073 0.045; H -1.162 -1.149 -0.152; C -0.731 -3.943 1.163; F 0.123 -4.622 1.872; F -1.798 -4.614 0.871; C 2.117 0.119 1.048; F 2.944 -0.637 1.779; F 1.830 1.211 1.754; F 2.769 0.493 -0.051"}}, {"species": "H2O", "spin_in_ωB97M-V": "singlet", "in_PBE0-D3(BJ)": {"bond_lengths_Å": {"O–H": [0.96]}, "atoms_Å": "O 0.000 0.000 0.000; H 0.387 0.225 -0.847; H -0.106 -0.952 -0.023"}}, {"species": "CF2CCHC(CF3)O", "spin_in_ωB97M-V": "singlet", "in_PBE0-D3(BJ)": {"bond_lengths_Å": {"C–O": [1.2], "C–C": [1.3, 1.48, 1.55], "C–H": [1.09], "C–F": [1.31, 1.32, 1.34]}, "atoms_Å": "O 0.000 0.000 0.000; C -1.166 -0.271 -0.022; C -1.677 -1.607 0.360; H -0.897 -2.303 0.658; C -2.936 -1.947 0.351; C -4.196 -2.261 0.334; F -4.818 -2.773 -0.699; F -5.011 -2.112 1.350; C -2.198 0.800 -0.463; F -2.879 0.380 -1.534; F -3.072 1.040 0.519; F -1.595 1.934 -0.771"}}], "relaxed_again_in_plane_waves": {"method": "From the same search, relaxed in rev-vdW-DF2 with the spin held, and with vibrations by finite differences. Its entropy is harmonic, at 1 bar, with softer modes raised to 50 cm⁻¹.", "species": [{"species": "CF2C(OH)CHC(CF3)OH", "in_rev-vdW-DF2": {"spin": "singlet", "entropy_at_298_K_J_per_mol_K": 452, "wavenumbers_cm⁻¹_(imaginary_as_negative)": "32 57 92 100 185 215 252 259 296 311 330 388 416 487 505 548 572 587 599 671 680 789 800 856 1023 1054 1071 1112 1203 1237 1256 1307 1360 1420 1655 1725 3147 3528 3674"}}]}, "run_times": ["search over shapes, conformers and spins, with the learned potential OrbMol-v2, 5 runs (3 to 15 atoms): 15 to 48 s each on 4 vCPUs (AMD EPYC, Intel Xeon).", "rev-vdW-DF2 relaxations and vibrations in plane waves, in the DFT code (15 atoms): 3,323 s on 8 vCPUs (Intel Xeon).", "single points in four functionals in plane waves, in the DFT code, 8 runs (1 to 15 atoms): 37 to 519 s each on 8 vCPUs (AMD EPYC, Intel Xeon).", "PBE0-D3(BJ) relaxations and vibrations, in the DFT code, 4 runs (12 to 15 atoms): 100 to 253 s each on 8 vCPUs (AMD EPYC, Intel Xeon).", "single points in four functionals, with PBE0's charges and bond orders, in the DFT code, 5 runs (12 to 15 atoms): 65 to 137 s each on 8 vCPUs (AMD EPYC).", "survey of the ways to fall apart, with the learned potential OrbMol-v2 (15 atoms): 53 s on 4 vCPUs (Intel Xeon).", "CCSD(T) in a triple-zeta basis, and MP2 in a quadruple-zeta one, in the DFT code, 3 runs (12 to 15 atoms): 242 to 564 s each on 16 vCPUs (AMD EPYC).", "PBE0-D3(BJ) relaxations and vibrations, in the DFT code, 2 runs (1 to 3 atoms): 3 to 7 s each on 4 vCPUs (AMD EPYC).", "single points in four functionals, with PBE0's charges and bond orders, in the DFT code, 2 runs (1 to 3 atoms): 4 to 7 s each on 4 vCPUs (AMD EPYC).", "CCSD(T) in a triple-zeta basis, and MP2 in a quadruple-zeta one, in the DFT code, 2 runs (1 to 3 atoms): 2 to 3 s each on 4 vCPUs (AMD EPYC).", "CCSD(T), not tried on CPUs once it had given no value on a GPU, 2 runs: 1 s each on 4 vCPUs (AMD EPYC).", "search for a saddle point, with the learned potential OrbMol-v2, 3 runs (15 atoms): 89 to 161 s each on 4 vCPUs (Intel Xeon).", "PBE0-D3(BJ) saddle search and vibrations, in the DFT code (15 atoms): 180 s on 8 vCPUs (Intel Xeon)."]}